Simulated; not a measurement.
{"formula": "Y5PtZn4", "space_group": "P4/mmm", "property": "electric field gradients and quadrupole couplings", "method": {"name": "r²SCAN", "program": "dft", "known_error": "These runs use's own PAW data, which differ from the ground state's."}, "notes": ["The gradients are for atoms at rest. Vzz is the tensor's principal value of largest size. A coupling is the size of eQVzz/h, for the isotope's tabulated quadrupole moment Q (Stone, IAEA, INDC(NDS)-0833, 2021). A site's number counts its element's sites in the structure's order.", "Spin–orbit coupling is left out, which can move the gradients at and beside Pt. In our tests it moved some heavy elements' by next to nothing, and Bi's in Bi₂Se₃ by over half.", "We haven't compared a gradient at Pt with measurement, so the known error doesn't cover it."], "caution": "Some of these results are doubtful; see the notes after them.", "values": {"sites": {"Y1": {"Vzz_1e21_V_per_m2": -0.34, "asymmetry": 0.0}, "Y2": {"Vzz_1e21_V_per_m2": 0.47, "asymmetry": 0.0}, "Y3": {"Vzz_1e21_V_per_m2": 0.64, "asymmetry": 0.0}, "Pt": {"Vzz_1e21_V_per_m2": -6.7, "asymmetry": 0.0, "Vzz_axis": "along c"}, "Zn1": {"Vzz_1e21_V_per_m2": null}, "Zn2": {"Vzz_1e21_V_per_m2": 0.98, "asymmetry": 0.0, "isotope": "67Zn", "quadrupole_coupling_size_MHz": 2.88, "highest_NQR_line_MHz": 0.864}}}, "structure": {"cell": {"a": 3.556, "c": 17.636}, "sites": [["Y", "1a", 0, 0, 0], ["Y", "2g", 0, 0, 0.2026], ["Y", "2g", 0, 0, 0.4055], ["Pt", "1d", 0.5, 0.5, 0.5], ["Zn", "2h", 0.5, 0.5, 0.1017], ["Zn", "2h", 0.5, 0.5, 0.3007]], "relaxed_in": "r²SCAN", "starting_structure": "a calculated one from the Alexandria database"}, "ground_state": {"method": "r²SCAN", "program": "dft", "energy_above_hull_meV_per_atom": 15, "magnetic_order": "none"}, "notes_on_the_results": {"notes": ["In 10²¹ V/m², Vzz comes out as +0.11 (asymmetry 0.00) at Zn1. That isn't given as a value, since it changes much with the k-points.", "By Löwdin's projections in the DFT code, Pt's d orbitals hold 9.05 electrons, and dxy + dx²−y² − (dxz + dyz)/2 − dz² is +0.01, with z along the axis of Vzz. These counts move charge from anions to cations, so they compare only between sites with like neighbours, and to about 0.03 electron. A positive imbalance makes Vzz more positive, but uneven p orbitals, which aren't counted, often outweigh it.", "The gradient at Pt is what is left of large parts that cancel.", "At Y1, Y2, Y3 and Zn2, a coarser mesh of k-points may change the gradient by up to a quarter, or by 0.04 × 10²¹ V/m² where it is small."]}, "run_times": {"this_property": ["r²SCAN single point with electric field gradients (10 atoms, 1,734 k-points): 41 s on 4 vCPUs (Intel Xeon).", "r²SCAN single point with electric field gradients on a coarser k-mesh as a check (10 atoms, 900 k-points): 99 s on 4 vCPUs (Intel Xeon).", "r²SCAN single point (10 atoms, 392 k-points): 29 s on 4 vCPUs (AMD EPYC).", "Together these used 11 vCPU-minutes."]}}